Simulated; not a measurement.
{"formula": "AgSn5", "space_group": "Cmmm", "property": "Mössbauer parameters", "of": {"nucleus": "119Sn"}, "method": {"name": "r²SCAN", "program": "dft", "known_error": "In our tests its isomer shifts missed 27 measured ones by 0.12 mm/s on average, and its splittings were typically a quarter off, and too large for tin(II)."}, "notes": ["The parameters are for atoms at rest. Velocities are for the γ ray of 23.87 keV. The splitting has the sign of eQVzz, for the excited level's tabulated quadrupole moment Q of −132 mb (Stone, IAEA, INDC(NDS)-0833, 2021). A site's number counts its element's sites in the structure's order.", "The isomer shift is against CaSnO₃ or SnO₂, from the density at the nucleus by a straight line that is fitted to the measured shifts of 27 sites. How well it ranks similar crystals hasn't been tested.", "Spin–orbit coupling is left out, which can move the gradients at and beside Sn. In our tests it moved some heavy elements' by next to nothing, and Bi's in Bi₂Se₃ by over half.", "The remaining notes are on the crystal's structure and ground state.", "r²SCAN puts grey tin, the reference for Sn, about 0.1 eV per atom too far below white tin, the metal (against the real difference in Mehl et al., arXiv:2010.07168). So a metal's formation energy can be about 0.1 eV too high for each Sn atom, as our fit to measured intermetallics also finds, with a wide scatter. That changes its energy above the hull only where elemental Sn is a competing phase."], "structure": {"cell": {"a": 3.202, "b": 17.732, "c": 5.546}, "sites": [["Ag", "2a", 0, 0, 0], ["Sn", "2c", 0.5, 0, 0.5], ["Sn", "4i", 0, 0.3597, 0], ["Sn", "4j", 0, 0.1707, 0.5]], "relaxed_in": "r²SCAN", "starting_structure": "a calculated one from the Alexandria database"}, "values": {"sites": {"Sn1": {"isomer_shift_mm_per_s": 2.94, "quadrupole_splitting_mm_per_s": 0.38, "Vzz_1e21_V_per_m2": -4.48, "asymmetry": 0.35, "Vzz_axis": "along a (towards a neighbouring Sn)"}, "Sn2": {"isomer_shift_mm_per_s": 2.79, "quadrupole_splitting_mm_per_s": 0.34, "Vzz_1e21_V_per_m2": -3.75, "asymmetry": 0.73, "Vzz_axis": "along b"}, "Sn3": {"isomer_shift_mm_per_s": 2.84, "quadrupole_splitting_mm_per_s": -0.14, "Vzz_1e21_V_per_m2": 1.56, "asymmetry": 0.68, "Vzz_axis": "along a (towards a neighbouring Sn)"}}, "mean_isomer_shift_mm_per_s": 2.84}, "ground_state": {"method": "r²SCAN", "program": "dft", "energy_above_hull_meV_per_atom": 234, "magnetic_order": "none"}, "notes_on_the_results": {"notes": ["At Sn1, a coarser mesh of k-points changes the quadrupole splitting by 0.02 mm/s.", "At Sn3, a coarser mesh of k-points changes the quadrupole splitting by 0.02 mm/s.", "By Löwdin's projections, Sn1's valence shell holds 1.74 s and 2.41 p electrons, of which the p orbital along the axis of Vzz holds 0.81 electrons, and the two across it 0.80 each on average; Sn2's valence shell holds 1.68 s and 2.44 p electrons, of which the p orbital along the axis of Vzz holds 0.91 electrons, and the two across it 0.77 each on average; Sn3's valence shell holds 1.65 s and 2.30 p electrons, of which the p orbital along the axis of Vzz holds 0.75 electrons, and the two across it 0.77 each on average. These counts move charge from anions to cations, so they compare only between sites with like neighbours, and to about 0.03 electron. In our tests an imbalance of under 0.2 electron followed the gradient poorly. In a few test crystals an s electron was worth about +3.6 mm/s of shift, and a p electron −0.4."]}, "run_times": {"this_property": ["r²SCAN single point with electric field gradients, 2 runs (6 atoms): 9 s (1,280 k-points) and 16 s (2,500 k-points) on 16 vCPUs (Intel Xeon).", "r²SCAN single point (6 atoms, 756 k-points): 32 s on 4 vCPUs (Intel Xeon).", "Together these used 8.8 vCPU-minutes."]}}